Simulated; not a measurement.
{"formula": "KPt2S3", "space_group": "R-3m", "property": "point defect", "of": {"defect": "Pt vacancy", "site": ["Pt", "9e", 0.5, 0, 0]}, "method": {"name": "HSE06 supercell at one k-point, with the atoms held where r²SCAN left them after a search in PBEsol, and corrected for its size", "program": "VASP 6.6.1, with our DFT code for the band gap and the permittivities, and pydefect 0.10.1 for the correction"}, "notes": ["Only the nearest neighbours are listed, so longer bonds may be left out.", "The remaining notes are on the crystal's structure and ground state.", "The gap in r²SCAN is typically 20 to 30% too narrow, by our tests."], "caution": "Some of these results are doubtful; see the notes after them.", "structure": {"cell": {"a": 7.087, "c": 19.208}, "sites": [["K", "6c", 0, 0, 0.194], ["Pt", "3a", 0, 0, 0], ["Pt", "9e", 0.5, 0, 0], ["S", "18h", 0.1704, 0.8296, 0.0613]], "relaxed_in": "r²SCAN", "starting_structure": "a measured one from the Crystallography Open Database"}, "values": {"host_band_gap_eV": 2.12, "stable_charges": [2, 0, -2], "further_charges_may_be_stable": true, "transition_levels": [{"charges": "+2/0", "above_valence_band_eV": 0.55, "below_conduction_band_eV": 1.57}, {"charges": "0/-2", "above_valence_band_eV": 1.14, "below_conduction_band_eV": 0.98}]}, "ground_state": {"method": "r²SCAN", "program": "our DFT code", "energy_above_hull_meV_per_atom": 0, "magnetic_order": "none"}, "notes_on_the_results": {"notes": ["Charges from +2 to −2 were calculated, in a supercell of 48 atoms whose images lie 10.4 Å apart. There, at one mean-value k-point, away from Γ, VASP relaxed 18 defect structures with PBEsol, and then, with r²SCAN, the best at each charge that the defect held. A relaxation stops, often at its first step in the second functional, once it is predicted to gain under 4 meV more in the first or 8 meV in the second, and that gain is counted. One that runs out of steps may have up to 50 meV left. The size correction (after Kumagai and Oba) uses a static permittivity of 5.4 to 13.2 by axis. Of two sites it is on the one that is lowest at a charge of 0, by 1.58 eV in PBEsol. Its other charges were started only there, and on another site its levels may differ.", "VASP then ran HSE06 on five of the defect's structures and on the perfect cell, with the atoms held. Those are the states that were stable in r²SCAN or might become so, and the hybrid hasn't tested any other charge. The valence-band top is the perfect cell's highest level, moved by r²SCAN's step from its k-point to the true top, and the gap of 2.1 eV is HSE06's by our DFT code. These values leave out spin–orbit coupling, which narrows the ground state's gap by 0.10 eV.", "As the Fermi level rises through the gap, the defect's charge goes from +2 to 0, then −2. (+2/0) lies 0.55 eV above the valence-band top and 1.57 eV below the conduction-band bottom. It takes more than one electron at once (negative U), and there the charge +1 lies 0.17 eV higher. (0/−2) lies 1.14 eV above the valence-band top and 0.98 eV below the conduction-band bottom. It takes more than one electron at once (negative U), and there the charge −1 lies 0.10 eV higher.", "Counting from the valence-band top, the study from r²SCAN's energies, in the same gap, has (+2/+1) at 0.37 eV; (+1/0) at 0.58 eV; (0/−1) at 0.97 eV; (−1/−2) at 1.32 eV.", "At a charge of 0, its 4 nearest S (at first 2.34 Å away) move by up to 0.2 Å outwards and 0.5 Å inwards, and two S have formed a bond of 2.20 Å. At a charge of −2, one K atom nearby moves 1.1 Å towards the site, and then has 7 S at 3.13 to 3.78 Å and 2 Pt at 3.25 Å, while one other K atom moves 1.1 Å towards the site. At a charge of +2, its 4 nearest S (at first 2.34 Å away) move about 0.4 Å inwards, and 4 atoms have between them formed 2 S–S bonds of 2.17 Å.", "The study in r²SCAN has these doubts, which the hybrid hasn't tested. Two or more of the vacancy's holes can bond the anions around it in many ways, and the search began from few of those. In our tests on cations' vacancies a wider one lowered some states by over 1 eV, and changed the stable charges of 25 of 38, mostly by adding a positive one low in the gap. So at the charges that hold that many holes the energy may be too high, and a stable charge or a level may be missing or wrong."], "on_the_method": {"known_error": "This sort of defect wasn't checked systematically, but donors' levels deeper than 0.1 eV were 0.3 eV from measured ones on average, and anion vacancies' 0.5 eV."}}, "run_times": {"this_property": ["Our DFT code, r²SCAN single point (12 atoms, 50 k-points): 4 s on 4 vCPUs (Intel Xeon 6975P-C).", "Our DFT code, HSE06 single point (12 atoms, 4×4×4 k-mesh): 22 s on 16 vCPUs (AMD EPYC).", "Our DFT code, r²SCAN single point with band energies (12 atoms, 4×4×4 k-mesh, bands at 4 k-points): 9 s on 4 vCPUs (Intel Xeon).", "Our DFT code, r²SCAN DFPT Γ-point phonons, permittivity and Born charges with their ground state (12 atoms, 108 k-points, further k-points of its own for the field's response): 56 s on 16 vCPUs (AMD EPYC).", "pydefect, finite-size charge corrections, 20 runs: 2 to 3 s each on 4 vCPUs, summing to 48 s.", "Its runs, timed or not, include those on the perfect crystal, and the semilocal search for the defect's structures."]}}